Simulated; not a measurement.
{"formula": "Ba2Mg(BO3)2", "space_group": "R-3m", "property": "point defect", "of": {"defect": "N on O's site"}, "method": {"name": "DD-RSH-CAM supercell at one k-point, with the atoms held where r²SCAN left them after a search in PBEsol, and corrected for its size", "program": "VASP 6.6.1, with our DFT code for the band gap and the permittivities, and pydefect 0.10.1 for the correction", "known_error": "Four deep acceptors' levels were 0.4 to 1.2 eV deeper than measured."}, "notes": ["Charges from +1 to −1 were calculated, in a supercell of 66 atoms whose images lie 9.9 Å apart. There, at one mean-value k-point, away from Γ, VASP relaxed ten defect structures with PBEsol, and then, with r²SCAN, the best at each charge that the defect held. A relaxation stops, often at its first step in the second functional, once it is predicted to gain under 4 meV more in the first or 8 meV in the second, and that gain is counted. One that runs out of steps may have up to 50 meV left. The size correction (after Kumagai and Oba) uses a static permittivity of 10.7 to 12.5 by axis.", "Each charge's spin was chosen at a k-point that splits degenerate levels, and in PBEsol unless another came close there, so a higher one may be the true one. Only the nearest neighbours are listed, so longer bonds may be left out.", "In our tests on nine oxides of Zn, Cd or main-group metals, DD-RSH-CAM's gap was always wider than the measured one, by 0.7 eV on average. So this gap may be too wide, and levels may lie nearer one edge or both than is given.", "The remaining notes are on the crystal's structure and ground state.", "The gap in r²SCAN is typically 20 to 30% too narrow, by our tests."], "caution": "Some of these results are doubtful; see the notes after them.", "structure": {"cell": {"a": 5.352, "c": 16.563}, "sites": [["Ba", "6c", 0, 0, 0.2238], ["Mg", "3a", 0, 0, 0], ["B", "6c", 0, 0, 0.4101], ["O", "18h", 0.1495, 0.8505, 0.5908]], "relaxed_in": "r²SCAN", "starting_structure": "a measured one from the Crystallography Open Database"}, "values": {"host_band_gap_eV": 8.47, "stable_charges": [1, 0, -1], "transition_levels": [{"charges": "+1/0", "above_valence_band_eV": 2.15, "below_conduction_band_eV": 6.32}, {"charges": "0/-1", "above_valence_band_eV": 4.22, "below_conduction_band_eV": 4.24}]}, "ground_state": {"method": "r²SCAN", "program": "our DFT code", "energy_above_hull_meV_per_atom": 0, "magnetic_order": "none"}, "notes_on_the_results": {"notes": ["VASP then ran DD-RSH-CAM on three of the defect's structures and on the perfect cell, with the atoms held. Those are the states that were stable in r²SCAN or might become so, and the hybrid hasn't tested any other charge. The valence-band top is the perfect cell's highest level, moved by r²SCAN's step from its k-point to the true top, and the gap of 8.5 eV is DD-RSH-CAM's by our DFT code. DD-RSH-CAM's share of exact exchange falls from 100% at short range to 30% at long range, which is the inverse of the crystal's electronic permittivity, and is half way between at 0.3 Å.", "As the Fermi level rises through the gap, the defect's charge goes from +1 to 0, then −1. (+1/0) lies 2.15 eV above the valence-band top and 6.32 eV below the conduction-band bottom. (0/−1) lies 4.22 eV above the valence-band top and 4.24 eV below the conduction-band bottom.", "Counting from the valence-band top, the study from r²SCAN's energies, in HSE06's gap of 6.6 eV, has (+1/0) at 0.82 eV; (0/−1) at 2.77 eV. That puts (+1/0) 5.79 eV and (0/−1) 3.84 eV below HSE06's conduction-band bottom.", "At a charge of −1, it has 1 B at 1.40 Å and 1 Mg at 2.06 Å, where O had 1 B at 1.39 Å and 1 Mg at 2.12 Å. At a charge of 0, with one unpaired electron and 78% of the atoms' spin on one N, it has 1 B at 1.43 Å and 1 Mg at 2.16 Å, where O had 1 B at 1.39 Å and 1 Mg at 2.12 Å. At a charge of +1, with two unpaired electrons and 77% of the atoms' spin on one N, it has 1 B at 1.49 Å and 1 Mg at 2.20 Å, where O had 1 B at 1.39 Å and 1 Mg at 2.12 Å.", "At a charge of +1, DD-RSH-CAM leaves a force of 1.7 eV/Å, net of any in the perfect cell, on an atom, so that state might gain up to some tenths of an eV by relaxing."]}, "run_times": {"this_property": ["Our DFT code, r²SCAN DFPT permittivity and Born charges with their ground state (11 atoms, 108 k-points, further k-points of its own for the field's response): 8 s on 16 vCPUs (AMD EPYC).", "Our DFT code, RPA@r²SCAN dielectric matrix at one q-point with its ground state (11 atoms, 4 k-points, 1,229 empty bands, 150 eV screening cutoff): 7 s on 16 vCPUs (AMD EPYC).", "Our DFT code, DD-RSH-CAM single point (11 atoms, 50 k-points): 16 s on 16 vCPUs (AMD EPYC).", "Our DFT code, DD-RSH-CAM's screened stand-in single point with band energies (11 atoms, 50 k-points, bands at 1 k-point): 18 s on 16 vCPUs (AMD EPYC).", "Our DFT code, r²SCAN single point (11 atoms, 108 k-points): 3 s on 4 vCPUs (AMD EPYC 9R45).", "Our DFT code, HSE06 single point with band energies (11 atoms, 50 k-points, bands at 1 k-point): 16 s on 16 vCPUs (AMD EPYC).", "Our DFT code, r²SCAN single point with band energies (11 atoms, 196 k-points, bands at 4 k-points): 7 s on 4 vCPUs (AMD EPYC).", "Our DFT code, r²SCAN DFPT Γ-point phonons, permittivity and Born charges with their ground state (11 atoms, 108 k-points, further k-points of its own for the field's response): 48 s on 4 vCPUs (Intel Xeon 6975P-C).", "pydefect, finite-size charge corrections, 11 runs: 2 to 3 s each on 4 vCPUs, summing to 26 s.", "Its runs, timed or not, include those on the perfect crystal, and the semilocal search for the defect's structures."]}}